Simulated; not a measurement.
{"formula": "LuFe4B", "space_group": "P6/mmm", "property": "optical response and colour of a metal", "method": {"name": "r²SCAN", "program": "dft", "known_error": "In our tests on 21 metals, its reflectance near 633 nm missed the measured one by 4 percentage points in the median, but by 19 to 28 in copper, TiN and AuAl₂, and in an earlier test by 38 in VN."}, "notes": ["The spectrum is that of independent particles, without local fields or spin–orbit coupling. The free electrons' damping isn't calculated, but taken as 0.1 eV. The transitions between bands are smeared by 0.1 eV, and their lifetimes, which would smooth peaks and dips, are left out.", "A reflectance is a flat surface's at normal incidence, and the colour is that of its mirror reflection in daylight. They and ε are means over polarisations. The film is free-standing and has that mean ε, and the sunlight is AM1.5G. The sphere is far smaller than the wavelength, and a value for a range is a mean over photon energy.", "These are the figures of the magnetic order that is given, and can change much with that order. The plasma energy and colour can be far off if the moments are false.", "The lowest plasmon is taken as the first energy at which ε₁ rises through zero with an ε₂ under 2, or under 5 if that zero is sharp. The strongest peak of energy loss can lie far higher. Over 8 eV ε₁ often grazes zero, so the plasmon can be many eV wide, and another zero could have counted. Its energy hasn't been tested against measurement.", "The remaining notes are on the crystal's structure and ground state.", "r²SCAN puts the magnetic metals Cr, Fe and Co too low in energy beside many of their compounds, so one that has been made can seem unstable, most of all where that element is among its competing phases.", "r²SCAN can give a metal moments that are too large, or that the real one lacks, and can choose the wrong order."], "structure": {"cell": {"a": 5.013, "c": 7.022}, "sites": [["Lu", "1a", 0, 0, 0], ["Lu", "1b", 0, 0, 0.5], ["Fe", "2c", "1/3", "2/3", 0], ["Fe", "6i", 0.5, 0, 0.2848], ["B", "2d", "1/3", "2/3", 0.5]], "relaxed_in": "r²SCAN", "starting_structure": "a calculated one from the Materials Project"}, "values": {"unscreened_plasma_energy_of_free_electrons_eV": 3.49, "least_unscreened_plasma_energy_over_polarisations_eV": 2.82, "polarisation_of_plasmon_and_onset": "along c", "lowest_plasmon_eV": 16.36, "interband_onset_eV": null, "reflectance_percent": {"450 nm": 54, "550 nm": 58, "633 nm": 59, "650 nm": 59}, "permittivity_at_633_nm": {"ε1": -2.9, "ε2": 23}, "interband_ε2": {"0.5 eV": 62, "0.75 eV": 42, "1 eV": 41, "1.25 eV": 36, "1.5 eV": 28, "2 eV": 23, "3 eV": 14, "5 eV": 7.0}, "plasmonic_quality_−ε1/ε2_at_633_nm": 0.12, "colour_CIELAB": {"L*": 80, "a*": 1, "b*": 4, "C*": 4}, "sunlight_absorbed_by_an_opaque_piece_percent": 40, "daylight_through_a_10_nm_film_percent": 22, "width_of_hyperbolic_range_eV": 0.0, "absorption_of_a_small_sphere_in_water_um2_per_um3": {"400 to 700 nm": 15, "700 to 1350 nm": 4.4}, "mean_interband_ε2_from_800_to_2500_nm": 39}, "ground_state": {"method": "r²SCAN", "program": "dft", "energy_above_hull_meV_per_atom": 34, "magnetic_order": "ferromagnetic"}, "notes_on_the_results": {"notes": ["The free electrons' plasma energy is 3.49 eV (2.8 across c and 4.5 along c). The plasmon is given for light polarised along c, where the crystal conducts best. That polarisation's ε₁ first rises through zero at 3.02 eV, but with an ε₂ of 12 that is too damped to count as a plasmon. The lowest zero that is sharp, or has little loss, is the plasmon at 16.36 eV.", "For light polarised along c, the ε₂ of the transitions between bands is already over 1 at 0.3 eV, the lowest energy that is looked at, so no onset is given. A clear window, in which it stays under 1 just above the plasmon, is looked for only where the plasmon lies under 5 eV.", "At 633 nm, depending on the polarisation, it reflects 58% across c and 60% along c, a contrast of 2 points.", "The absorption of a small sphere of it in water has no strong, clear peak between 0.5 and 5 eV, but rises to 71 μm² per μm³ by 5 eV. The sphere's plasmon needs ε₁ near −3.5 and a small ε₂.", "From 0.57 eV to 1.15 eV, ε₁ is negative for one polarisation and positive for another, and that is the widest of several such stretches. But to count as hyperbolic it has to be larger in size than ε₂ in both, and no such range is 0.05 eV wide. Within that stretch it comes nearest at 0.92 eV, where ε is 12 + 44i across c and −12 + 37i along c."]}, "run_times": {"this_property": ["r²SCAN single point with independent-particle optics (12 atoms, 700 k-points, 99 empty bands, spin-polarised): 25 min on 16 vCPUs (AMD EPYC)."]}}